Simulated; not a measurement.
{"formula": "K2LiAlBi2", "space_group": "Ibam", "property": "spin–orbit splittings at the band edges", "method": {"name": "r²SCAN with spin–orbit coupling", "program": "dft", "known_error": "In our tests on 11 semiconductors with no atom heavier than tellurium, r²SCAN's split-off energies were typically 5% under the measured ones (in Carrier and Wei, arXiv:cond-mat/0403409), while its gaps are usually too narrow, and its spin splittings have had only one test against measurement (Sakano et al., arXiv:1205.3005)."}, "notes": ["The bands, and so the gap, were made self-consistent with spin–orbit coupling, with no atom moved.", "The crystal has an inversion, which with time reversal keeps every level twofold, so no band's spins are split.", "Coordinates of k are in the reciprocal axes of the conventional cell.", "The remaining notes are on the crystal's structure and ground state.", "The ground state's two gaps alone don't show whether spin–orbit coupling has inverted the bands.", "Without spin–orbit coupling, the gap in r²SCAN+rVV10 of a compound of Pb, Bi or Po can be far wider than the real one, as it is in PbTe and Bi₂Te₃.", "With spin–orbit coupling a gap in r²SCAN+rVV10 is usually too narrow, unless the bands are inverted, so it needn't be nearer the real one than the gap without."], "values": {"r²SCAN_gap_without_the_coupling_eV": 1.18, "r²SCAN_gap_with_the_coupling_eV": 0.63, "valence_top_at": "Γ", "conduction_bottom_at": "near k = (0, 0.97, 0.19)", "valence_spin_splitting_meV": 0, "valence_spin_splitting_coefficient_α_eV_Å": 0, "conduction_spin_splitting_meV": 0, "conduction_spin_splitting_coefficient_α_eV_Å": 0}, "structure": {"cell": {"a": 6.808, "b": 16.058, "c": 6.85}, "sites": [["K", "8j", 0.2354, 0.1695, 0], ["Li", "4a", 0, 0, 0.25], ["Al", "4b", 0.5, 0, 0.25], ["Bi", "8j", 0.2303, 0.4008, 0]], "relaxed_in": "r²SCAN+rVV10", "starting_structure": "a calculated one, made by putting other elements into a structure from the Materials Project or the Crystallography Open Database and relaxing it with the learned potential PET-OMat"}, "ground_state": {"method": "r²SCAN+rVV10", "program": "dft", "energy_above_hull_meV_per_atom": 0, "magnetic_order": "none"}, "notes_on_the_results": {"notes": ["Without the coupling, the valence edge at Γ has three levels within 400 meV. With it, the second pair of levels there lies 298 meV lower than the first, and the third 1.38 eV lower. The closest fit to one threefold level has a split-off energy of 1.19 eV. That doesn't count as a value, since levels so far apart may be unrelated, and fit by chance.", "Without the coupling, the conduction edge isn't a threefold level that lies clear of the other bands, so it gets no split-off energy."]}, "run_times": {"this_property": ["r²SCAN single point, 2 runs (12 atoms): 12 s (32 k-points) and 20 s (120 k-points) on 4 vCPUs (Intel Xeon).", "r²SCAN single point with band energies (12 atoms, 32 k-points, bands at 60 k-points): 9 s on 16 vCPUs (Intel Xeon).", "r²SCAN single point with band energies, 3 runs (12 atoms, 32 k-points): from 10 s (bands at 5 k-points) to 22 s (bands at 33 k-points) on 4 vCPUs (Intel Xeon), summing to 45 s.", "r²SCAN+SOC single point with band energies (12 atoms, 32 k-points, with a search for the band edges over many further k-points): 16 s on 16 vCPUs (Intel Xeon).", "Together these used 12 vCPU-minutes."]}}